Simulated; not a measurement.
{"fragment": "CH3I", "formula": "CH3I", "face": "Mo(110)", "about": "Part of a network of reactions for the thermal atomic layer deposition of Mo on itself. The slab was cut from the crystal at rev-vdW-DF2's lattice (a = 3.149 Å), and is 6.7 Å thick, with its lowest 50% of atoms held. In rev-vdW-DF2's tests of this slab with Cl, CO and an adatom, a finer k-mesh than the energies' moved an energy of adsorption by up to 0.03 eV (1.5%), a wider cell (where the site was the same) by 0.02 eV (0.8%), and more held layers by 0.02 eV (0.9%), where the percentages are of those energies' mean size. ", "method": "Plane-wave PAW DFT. rev-vdW-DF2 made the structures and vibrations, from starts that learned potentials proposed, and r²SCAN+rVV10, optB88-vdW and RPBE are single points on those structures. optB88-vdW is close kin to rev-vdW-DF2, so their agreement shows little, and RPBE has no dispersion, so it binds large fragments too weakly. A star marks what is adsorbed. Each fragment is alone in its cell on a clean face, where a film that grows is crowded and rough. Energies are electronic, with no zero-point energy unless they say so. The slab is Mo64, with its lowest 32 atoms held, in a cell of 1.12 nm² by 25 Å, with a dipole correction. Its k-mesh is 2×2 shifted for structures and 3×3 for energies, which are extrapolated from a Gaussian smearing of 0.2 eV. Each energy had a search for lower electronic states. rev-vdW-DF2's also tested for a magnet, and the other methods have spin only where it found one. Free molecules and solids were relaxed in rev-vdW-DF2 too, in cells and meshes of their own, and each method has one cutoff for them and the slab. Atoms count as bonded within 1.22 times the sum of their covalent radii plus 0.1 Å, and hollows of different stacking aren't told apart. Wavenumbers are with the slab held still, so by the reduced mass the stretch of a bond to one of its atoms is too low, by up to about half where that atom is much the lighter.", "search": "The learned potential PET-MAD relaxed 40 starts, which were made by docking it at random sites. It then tried 16 changes to the lowest. Another learned potential relaxed 96 more starts. DFT relaxed 3 of the proposed structures.", "known_errors": ["Against 9 binding energies of H, O and small molecules on Ru, Rh and Ir, derived from measurements, the mean absolute error was 0.33 eV (29% of the mean size) in rev-vdW-DF2, 0.49 (43%) in r²SCAN+rVV10, 0.33 (29%) in optB88-vdW and 0.29 (25%) in RPBE. In rev-vdW-DF2, all of them were too strong. RPBE's error is mostly that of NH₃ and two alkanes, which it binds too weakly or not at all. In rev-vdW-DF2, 7 differences between them of over 0.2 eV (0.61 on average) were 25% off, and 100% had the right sign. So rev-vdW-DF2 missed our pass mark (0.2 eV and 25%, with differences under 50% off and 85% right in sign). Trends between faces are barely tested. No measured case had a halogen, a precursor or a large ligand, or was on Mo or a compound.", "A random 75 early fragments were searched again, about three times as hard and from another seed. In rev-vdW-DF2 that found a state over 0.1 eV lower (3% of a mean formation energy) in 6 of them, by at most 0.8 eV. The larger ones among them had had about 50 to 65 starts on PET-MAD, where later ones have 112."], "first_starts_that_became_something_else_on_PET-MAD": {"CH3* + I*": 1}, "adsorption_energy_eV": {"reaction": "CH3I(g) → CH3I*", "rev-vdW-DF2": -1.29, "r²SCAN+rVV10": -1.42, "optB88-vdW": -1.28, "RPBE": -0.58, "range": "0.84 eV, 74% of their mean size (0.14 eV without RPBE)", "signs": "agree"}, "formation_energy_eV": {"reaction": "CH4(g) + HI(g) → CH3I* + H2(g)", "rev-vdW-DF2": -0.64, "r²SCAN+rVV10": -0.69, "optB88-vdW": -0.65, "RPBE": 0.16, "range": "0.85 eV, 159% of their mean size (0.05 eV without RPBE)", "signs": "differ, but only by RPBE's"}, "desorption": {"about": "Whole, by detailed balance with an ideal gas, assuming that every collision sticks with no barrier, on 15 sites a nm². It may react sooner. The adsorbate's atoms vibrate harmonically on a rigid slab, with imaginary modes and those under 50 cm⁻¹ raised to that, which understates the entropy of what is loosely bound.", "°C": [200, 300, 400], "rev-vdW-DF2_zero_point_change_on_adsorbing_eV": -0.01, "free_energy_of_adsorption_at_10_Pa_eV": {"rev-vdW-DF2": [-0.18, 0.05, 0.27], "r²SCAN+rVV10": [-0.31, -0.08, 0.14], "optB88-vdW": [-0.16, 0.06, 0.28], "RPBE": [0.54, 0.76, 0.98]}, "log10_rate_constant_per_s": {"rev-vdW-DF2": [2.0, 4.2, 5.7], "r²SCAN+rVV10": [0.6, 3.1, 4.8], "optB88-vdW": [2.1, 4.3, 5.8], "RPBE": [9.6, 10.5, 11.1], "range": [9.0, 7.4, 6.3], "range_without_RPBE": [1.5, 1.2, 1.0]}}, "in_rev-vdW-DF2": {"bonded": "I to 2 Mo", "bonds_to_the_slab_Å": {"I5–Mo(s)": [2.8, 2.82]}, "own_bonds_Å": {"C1–H2": 1.09, "C1–H3": 1.09, "C1–H4": 1.1, "C1–I5": 2.25}, "bader_charge_e": -0.09, "bader_charges_e": {"C1": -0.2, "H2": 0.05, "H3": 0.04, "H4": 0.04, "I5": -0.03}, "work_function_eV": {"clean": 4.84, "with_it": 4.15}, "d_band_centre_of_the_bonded_atoms_when_clean_eV": -0.21, "largest_move_of_a_slab_atom_Å": 0.09, "wavenumbers_cm-1": "38 55 73 92 105 123 367 767 775 1137 1381 1388 2945 3071 3104", "poses_and_their_eV_above_it_on_the_structures_mesh": [["I to 2 Mo", 0.0], ["I to 3 Mo", 0.08]], "structure_Å": "C1 0.00 0.00 3.62; H2 -0.15 1.06 3.85; H3 0.04 -0.64 4.51; H4 0.83 -0.17 2.93; I5 -1.83 -0.64 2.47; Mo(s) -1.07 -1.89 0.06; Mo(s) -2.08 0.75 0.05"}, "run_times": ["a search for a fragment's poses with the learned potential PET-MAD (69 atoms): 116 s on 16 vCPUs (AMD EPYC).", "relaxations with a learned potential, and not DFT (69 atoms): 4 s on one shared H100.", "rev-vdW-DF2 relaxation of a slab, 4 runs (64 to 69 atoms): 29 to 287 s each on 16 vCPUs (AMD EPYC).", "rev-vdW-DF2 single point on a slab, with a search for lower electronic states, 4 runs (64 to 69 atoms): 20 to 429 s each on 16 vCPUs (AMD EPYC).", "r²SCAN+rVV10 single point on a slab, with a search for lower electronic states, 2 runs (64 to 69 atoms): 166 to 241 s each on 16 vCPUs (AMD EPYC).", "optB88-vdW single point on a slab, with a search for lower electronic states, 2 runs (64 to 69 atoms): 41 to 82 s each on 16 vCPUs (AMD EPYC).", "RPBE single point on a slab, with a search for lower electronic states, 2 runs (64 to 69 atoms): 45 to 67 s each on 16 vCPUs (AMD EPYC).", "rev-vdW-DF2 force constants of an adsorbate by finite differences in the DFT code (69 atoms): 562 s on 16 vCPUs (AMD EPYC)."]}